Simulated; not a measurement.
{"formula": "NaVS2", "space_group": "R-3m", "property": "magnetic ground state among collinear orders", "method": {"name": "r²SCAN", "program": "dft", "known_error": "On metals of V to Ni other than oxides and halides in our tests, it told rightly whether a magnet has a net moment or is an antiferromagnet in 82 of 96, made strong magnets' net moments 14% too large on average, and gave moments to 13 of 22 that have no magnetic order. Its competing phases and elements may have used one too. Put on one zero, their energies agreed within 0.13 meV per atom in nine of ten, but about one magnetic run in fifty ended in another state."}, "notes": ["The moments are spins alone, and a site's is that within a sphere whose radius is about 0.4 of its atom's shortest bond.", "The polarisation is averaged over about 0.1 eV.", "Without a U, r²SCAN can turn an insulating sulfide or selenide with moments into a metal, as r²SCAN did GaV₄S₈ in our tests, though most such metals had no gap in HSE06 either.", "r²SCAN can give a metal moments that are too large, or that the real one lacks, and can choose the wrong order."], "caution": "Some of these results are doubtful; see the notes after them.", "structure": {"cell": {"a": 3.577, "c": 19.586}, "sites": [["Na", "3a", 0, 0, 0], ["V", "3b", 0, 0, 0.5], ["S", "6c", 0, 0, 0.2355]], "relaxed_in": "r²SCAN", "starting_structure": "a calculated one from the Materials Project"}, "values": {"magnetic_order": "ferromagnetic", "kind_of_order_is_decided_in_this_method": false, "net_moment_μB_per_formula_unit": 2.0, "magnetisation_T": 0.32, "site_moments_μB": {"V": 1.79, "S": -0.05}, "spin_polarisation_at_fermi_level_percent": 100, "whole_band_gap_of_the_insulating_spin_eV": 1.56, "list_of_orders": [{"order": "spins opposed in 1/3 of the V–V pairs at 3.60 Å, 2/3 at 6.23 Å and 1/6 at 6.80 Å", "energy_meV_per_magnetic_atom": -8.0}, {"order": "spins opposed in none of the V–V pairs at 3.60 Å, none at 6.23 Å and all at 6.80 Å", "energy_meV_per_magnetic_atom": -0.2}, {"order": "parallel spins", "energy_meV_per_magnetic_atom": 0}, {"order": "spins opposed in 2/3 of the V–V pairs at 3.60 Å, 1/3 at 6.23 Å and 2/3 at 6.80 Å", "energy_meV_per_magnetic_atom": 0.9}]}, "ground_state": {"method": "r²SCAN", "program": "dft", "energy_above_hull_meV_per_atom": 0}, "notes_on_the_results": {"notes": ["By their coarse meshes of k-points, the list's energies can be several meV off.", "The magnetic order is undecided, since the lowest states are too close to rank with confidence. One of them has opposed spins and no net moment, and the values are for another.", "This is the lowest state found from eight collinear starts. The list's distances and energies, per V, are from rougher runs with fewer k-points, on the structure to which parallel spins first relaxed. With the two compared states relaxed and with the full k-points, the best other state lies 3.9 meV per V higher. The list leaves out further states, from +1.1 up.", "Parallel spins gain 18.0 meV per V by a distortion that changes the crystal's symmetry, to which an opposed order led, and the comparison allows for that.", "A distortion to a lower symmetry strains the crystal by up to 1.5%, which is averaged out in the structure that is given. Before that averaging, V has 6 S (4 at 2.45 and 2 at 2.49 Å).", "It is a half-metal, with its gap in the minority spin."]}}